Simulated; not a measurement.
{"formula": "LiCrCl4", "space_group": "Imma", "property": "magnetocrystalline anisotropy and orbital moments", "method": {"name": "r²SCAN with spin–orbit coupling, in the projected form, by second variation, without the spins' canting", "program": "dft", "known_error": "On insulators with first-row d³ or high-spin d⁵ ions in our tests, it missed the measured anisotropy by up to 0.35 meV per magnetic atom. On eight of those in the DFT code, second variation missed by up to 0.13 meV, which was half of that crystal's measured value, and gave the wrong sign for one with a tiny anisotropy. r²SCAN has no unique form for spins that can tilt. On 60 random magnets with small cells, in the DFT code but with older PAW data and coarser k-meshes, the spin–orbit part in its multicollinear form, which we trust less, differed from the projected form's by a median of 21%, and had the other sign for 6."}, "notes": ["Spin–orbit coupling is added to the collinear state by second variation. In r²SCAN the spin moments within atomic spheres are Cr ±2.69 μB. This calculation leaves out the U, so its moments and gap differ from the ground state's. Without spin–orbit coupling, and on a rough k-mesh, the gap is about 1.9 eV.", "The anisotropy is for 0 K, and includes the dipolar energy. We haven't tested the orbital moments against measurements.", "The remaining notes are on the crystal's structure and ground state.", "In our tests on five chlorides and bromides, the gap in r²SCAN with a U was up to 1.5 eV too narrow.", "r²SCAN+U can choose the wrong magnetic order, or give one to a crystal that really has none."], "caution": "Some of these results are doubtful; see the notes after them.", "values": {"anisotropy_constant_MJ_per_m3": 0.0028, "anisotropy_energy_meV_per_magnetic_atom": 0.0023, "easy_axis": "a", "hard_axis": "c", "direction_is_clear_of_the_known_error": false, "orbital_moments_μB": {"spins along a": {"Cr": -0.014}, "spins along b": {"Cr": -0.014}}}, "structure": {"cell": {"a": 6.999, "b": 7.249, "c": 10.207}, "sites": [["Li", "4a", 0, 0, 0], ["Cr", "4c", 0.25, 0.25, 0.25], ["Cl", "8h", 0, 0.025, 0.253], ["Cl", "8i", 0.2438, 0.25, 0.022]], "relaxed_in": "r²SCAN+U (U = 1 eV on Cr)", "starting_structure": "a calculated one from the Alexandria database"}, "ground_state": {"method": "r²SCAN+U", "program": "dft", "energy_above_hull_meV_per_atom": 28, "magnetic_order": "antiferromagnetic"}, "notes_on_the_results": {"notes": ["In the calculated order, spins are parallel out to 3.50 Å, and opposed in all of the Cr–Cr pairs at 6.26 Å and in none at 7.00 Å. The real crystal's pattern can be another.", "The easiest direction comes out as a. Spins along b cost 0.0023 meV per magnetic atom more, and along c, the hardest, 0.0240. The barrier between the first two is K = 0.0028 MJ/m³. K is less than semilocal functionals usually miss by in an insulator, so which direction is easier isn't settled.", "In meV per magnetic atom, the energy along b less that along a is made of −0.0313 from spin–orbit coupling in second variation and +0.0336 from the dipolar fields between the atoms (without a sample's shape). Half the change in each element's spin–orbit energy is Li +0.0000, Cr −0.0267, Cl −0.0047. That splits what two elements cause together equally between them, and would add up to the first part if second order were exact.", "Orbital moments are means over a site's atoms, projected on orthogonalised (Löwdin) atomic orbitals, in second variation, and positive where parallel to the atom's spin.", "The dipolar part is summed over the spin density of the run without spin–orbit coupling. It leaves out each atom's field on itself, taking an atom to be all the points that lie nearest to it. With touching spheres as the atoms, it would be +0.0321 meV per magnetic atom, in place of +0.0336.", "In its projected form, r²SCAN sees the spin density only along the direction that is being tested, so a tilt of the spins away from that direction has no exchange field. Symmetry lets the spins cant when they lie along some of these directions. The projected form leaves out the energy of that canting, which can exceed the whole anisotropy, and reverse its sign. Second variation in the multicollinear form, which includes canting but can also give an ion a false anisotropy, above all one of spin ½, would make the whole energy along b less that along a −0.0007 meV per magnetic atom, in place of +0.0023, and b the easiest direction.", "The finest k-mesh has 192 points, with a smearing of 0.05 eV. The directions are compared by their free energies at that smearing. The PAW data and the cutoff, of 528 eV, are the defaults of the DFT code."]}, "run_times": {"this_property": ["r²SCAN single point (24 atoms, 24 k-points, spin-polarised): 8 s on 8 vCPUs (Intel Xeon).", "NumPy and SciPy, dipolar sum over the spin density: 8 s on 8 vCPUs (Intel Xeon).", "r²SCAN single point with force-theorem magnetic anisotropy, continued from the converged state, 3 runs (24 atoms, 24 k-points, spin-polarised): from 41 s to 2.6 min (192-point k-mesh for the non-self-consistent bands) on 8 vCPUs (Intel Xeon), summing to 4.7 min.", "Together these used 40 vCPU-minutes."]}}